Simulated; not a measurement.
{"formula": "Y3FeAl3Ge2", "space_group": "P-62m", "property": "magnetic ordering temperature, exchange couplings and magnons", "method": {"name": "r²SCAN linear response, with a classical Monte Carlo", "program": "The DFT code and UppASD 6.0.2"}, "notes": ["The spins are turned slightly, with all the electrons free to relax, and the energy is mapped on E = −Σ J e·e over pairs of unit vectors, so a positive J favours parallel spins.", "The Curie–Weiss temperature is much rougher than an ordering temperature, and can have the wrong sign where couplings compete.", "A coupling's neighbours are the number of such pairs that an atom of its first site has, on average.", "The remaining notes are on the crystal's structure and ground state.", "r²SCAN can give a metal moments that are too large, or that the real one lacks, and can choose the wrong order."], "caution": "Some of these results are doubtful; see the notes after them.", "values": {"neel_temperature_K": 186, "mean_field_temperature_K": 881, "curie_weiss_temperature_K": -1060, "model_keeps_the_order": true, "magnon_bandwidth_meV": 215, "fastest_magnon_speed_km_per_s": 130, "slowest_magnon_speed_km_per_s": 29, "mean_spins_by_hirshfeld_partitioning_μB": {"Fe": 1.99}, "chief_couplings": [{"pair": "Fe–Fe", "distance_Å": 4.18, "neighbours": 2, "spins": "opposed", "J_meV": -120.2}, {"pair": "Fe–Fe", "distance_Å": 8.12, "neighbours": 12, "spins": "opposed", "J_meV": -0.9}, {"pair": "Fe–Fe", "distance_Å": 8.35, "neighbours": 2, "spins": "parallel", "J_meV": -10.6}]}, "structure": {"cell": {"a": 6.966, "c": 4.176}, "sites": [["Y", "3f", 0.4087, 0, 0], ["Fe", "1a", 0, 0, 0], ["Al", "3g", 0.775, 0, 0.5], ["Ge", "2d", "1/3", "2/3", 0.5]], "relaxed_in": "r²SCAN", "starting_structure": "a calculated one from the Alexandria database"}, "ground_state": {"method": "r²SCAN", "program": "dft", "energy_above_hull_meV_per_atom": 0, "magnetic_order": "antiferromagnetic"}, "notes_on_the_results": {"notes": ["In this calculation it is an insulator, with a gap of 0.14 eV. That is judged on a k-mesh, between whose points so narrow a gap may close. The spins of Fe are given the atoms' own moments, by Hirshfeld's partitioning, since the DFT code's figure for the moment that turns with each is much smaller, or of the other sign. The magnons depend on that choice, and are rough.", "All of one atom's couplings add up to: Fe +228 meV. In such a sum each counts as positive where it favours this order. The model fades them out between 7 and 14 Å, and each sum is of the faded ones, though the chief couplings are given whole. In the model, parallel spins lie 251 meV per spin above this order, with the structure held.", "In the model this order is stable against every small turn, so no spiral, canting or other order lies lower.", "The magnons are from linear spin-wave theory without anisotropy. The highest magnons lie above this calculation's gap of about 0.14 eV, though the theory assumes that they lie far below the electrons' own excitations. So their bandwidth may be far too high.", "The response is on a k-mesh of 100 points, with a smearing of 0.05 eV. The DFT code warned that this smearing is too wide for a gap on that mesh, so the couplings may be far from those at 0 K."]}, "run_times": {"this_property": ["r²SCAN single point (18 atoms, 4×4×4 k-mesh, spin-polarised, light settings): 14 s on 4 vCPUs (AMD EPYC).", "r²SCAN single point with exchange couplings (18 atoms, 100 k-points, spin-polarised): 2.0 min on 16 vCPUs (Intel Xeon).", "UppASD, classical Heisenberg Monte Carlo temperature scan with the model's ground state and spin waves (2 spins and 60 couplings per cell, supercells of some thousands of spins): 83 s on 2 vCPUs (AMD EPYC).", "Together these used 35 vCPU-minutes."]}}